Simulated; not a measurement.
{"series": "Crystals in Pnma with 4 Co, 4 P and 4 X in the primitive cell: Hall coefficients", "what_changes": "the element X, and at times its site or the structure's type", "about": "These values are gathered from the members' own records, and the series may have further members that aren't given here. A pair of members is compared in the methods that have both. The methods disagree on it if two put it in opposite orders, each by more than any stated margin, and it's otherwise too close to tell if one is within that margin. Signs are counted likewise. A percentage is null where the mean size is within the margin. Agreement between methods doesn't show that they're right.", "quantities": [{"quantity": "the mean weak-field Hall coefficient at 295 K, for equal mean free paths, in 1e-10 m³/C", "methods_and_checks": ["Plane-wave PAW DFT, on perfect crystals at zero pressure, some of which may really be disordered, or stable only at another pressure or temperature. The main method is r²SCAN. Every method takes the main one's 0 K lattice. The transport is semiclassical, and the scattering isn't calculated: all states are assumed to have equal paths. The mean is a third of the Hall tensor's trace, and is negative for electrons. Our Hall coefficients missed their lab check, which was fixed beforehand for equal paths. In 15 nonmagnetic compounds at room temperature, two of them silicides and none an aluminide, the main method's differed from the measured ones by a median 59%, with one sign wrong, and 5 of 14 elements' signs were wrong too. For equal times the compounds' differed by 57%, with no sign wrong. With the phonons' own scattering they differed by 39%, with no sign wrong, in the 14 that gave a value. Most of the measurements are of films or were read off figures, and three doubtful ones were left out. Other studies of three of our worst misses, which we looked for only afterwards, differ from those used by up to tenfold and lie nearer to ours, so these figures may overstate our errors up to twofold."], "members": [{"member": "ZrCoP (Pnma)", "note": "In HSE06 its Fermi surface is small, so a slight shift of its bands or slight doping could change these values greatly. In HSE06 the program warned of a possible lower state, with a gap or unpaired spins, though true metals can get that warning too. None was searched for. In r²SCAN its bands' parts of the mean Hall coefficient for equal paths nearly cancel, so unequal scattering could change even its sign.", "r²SCAN": -6.0, "PBEsol": -3.83, "LAK": -6.58, "HSE06": -21.8, "r²SCAN with spin–orbit coupling": -7.77}, {"member": "HfCoP (Pnma)", "note": "In r²SCAN, LAK, HSE06 and r²SCAN with spin–orbit coupling its Fermi surface is small, so a slight shift of its bands or slight doping could change these values greatly. In r²SCAN its bands' parts of the mean Hall coefficient for equal paths nearly cancel, so unequal scattering could change even its sign.", "r²SCAN": -13.6, "PBEsol": -9.0, "LAK": -13.2, "HSE06": -37.6, "r²SCAN with spin–orbit coupling": -19.3}, {"member": "WCoP (Pnma)", "note": "In HSE06 the program warned of a possible lower state, with a gap or unpaired spins, though true metals can get that warning too. None was searched for. The mean Hall coefficient's sign depends on the scattering: r²SCAN's for equal paths is the opposite of that for equal times, and so may be wrong. In r²SCAN its bands' parts of the mean Hall coefficient for equal paths nearly cancel, so unequal scattering could change even its sign. In r²SCAN its ρλ differs 2.9-fold between directions, so a polycrystal's Hall coefficient can lie far from this mean.", "r²SCAN": -1.36, "PBEsol": -0.79, "LAK": -1.99, "HSE06": -4.03, "r²SCAN with spin–orbit coupling": -1.12}], "agreement": {"margin": 0.05, "all methods": {"on_each_member's_sign": {"agree": 3, "disagree": 0}, "on_each_pair's_order": {"agree": 3, "disagree": 0}}, "PBEsol against r²SCAN": {"on_each_member's_sign": {"agree": 3, "disagree": 0}, "on_each_pair's_order": {"agree": 3, "disagree": 0}, "mean_difference": 2.45, "mean_absolute_difference_as_percent_of_the_mean_size": 35.0, "mean_absolute_difference_in_changes_between_members_as_percent_of_their_mean_size": 32.9}, "LAK against r²SCAN": {"on_each_member's_sign": {"agree": 3, "disagree": 0}, "on_each_pair's_order": {"agree": 3, "disagree": 0}, "mean_difference": -0.27, "mean_absolute_difference_as_percent_of_the_mean_size": 7.7, "mean_absolute_difference_in_changes_between_members_as_percent_of_their_mean_size": 8.4}, "HSE06 against r²SCAN": {"on_each_member's_sign": {"agree": 3, "disagree": 0}, "on_each_pair's_order": {"agree": 3, "disagree": 0}, "mean_difference": -14.2, "mean_absolute_difference_as_percent_of_the_mean_size": 202.6, "mean_absolute_difference_in_changes_between_members_as_percent_of_their_mean_size": 174.3}, "r²SCAN with spin–orbit coupling against r²SCAN": {"on_each_member's_sign": {"agree": 3, "disagree": 0}, "on_each_pair's_order": {"agree": 3, "disagree": 0}, "mean_difference": -2.41, "mean_absolute_difference_as_percent_of_the_mean_size": 36.8, "mean_absolute_difference_in_changes_between_members_as_percent_of_their_mean_size": 48.5}}}, {"quantity": "the mean weak-field Hall coefficient at 295 K, for equal relaxation times, in 1e-10 m³/C", "methods_and_checks": ["Plane-wave PAW DFT, on perfect crystals at zero pressure, some of which may really be disordered, or stable only at another pressure or temperature. The main method is r²SCAN. Every method takes the main one's 0 K lattice. The transport is semiclassical, and the scattering isn't calculated: all states are assumed to have equal times. The mean is a third of the Hall tensor's trace, and is negative for electrons. Our Hall coefficients missed their lab check, which was fixed beforehand for equal paths. In 15 nonmagnetic compounds at room temperature, two of them silicides and none an aluminide, the main method's differed from the measured ones by a median 59%, with one sign wrong, and 5 of 14 elements' signs were wrong too. For equal times the compounds' differed by 57%, with no sign wrong. With the phonons' own scattering they differed by 39%, with no sign wrong, in the 14 that gave a value. Most of the measurements are of films or were read off figures, and three doubtful ones were left out. Other studies of three of our worst misses, which we looked for only afterwards, differ from those used by up to tenfold and lie nearer to ours, so these figures may overstate our errors up to twofold."], "members": [{"member": "ZrCoP (Pnma)", "note": "In HSE06 its Fermi surface is small, so a slight shift of its bands or slight doping could change these values greatly. In HSE06 the program warned of a possible lower state, with a gap or unpaired spins, though true metals can get that warning too. None was searched for. In r²SCAN its bands' parts of the mean Hall coefficient for equal paths nearly cancel, so unequal scattering could change even its sign.", "r²SCAN": -17.3, "PBEsol": -15.6, "LAK": -21.4, "HSE06": -26.5, "r²SCAN with spin–orbit coupling": -13.7}, {"member": "HfCoP (Pnma)", "note": "In r²SCAN, LAK, HSE06 and r²SCAN with spin–orbit coupling its Fermi surface is small, so a slight shift of its bands or slight doping could change these values greatly. In r²SCAN its bands' parts of the mean Hall coefficient for equal paths nearly cancel, so unequal scattering could change even its sign.", "r²SCAN": -33.7, "PBEsol": -28.0, "LAK": -41.1, "HSE06": -43.4, "r²SCAN with spin–orbit coupling": -21.3}, {"member": "WCoP (Pnma)", "note": "In HSE06 the program warned of a possible lower state, with a gap or unpaired spins, though true metals can get that warning too. None was searched for. The mean Hall coefficient's sign depends on the scattering: r²SCAN's for equal paths is the opposite of that for equal times, and so may be wrong. In r²SCAN its bands' parts of the mean Hall coefficient for equal paths nearly cancel, so unequal scattering could change even its sign. In r²SCAN its ρλ differs 2.9-fold between directions, so a polycrystal's Hall coefficient can lie far from this mean.", "r²SCAN": 1.55, "PBEsol": 1.38, "LAK": 1.69, "HSE06": 1.4, "r²SCAN with spin–orbit coupling": 1.42}], "agreement": {"margin": 0.05, "all methods": {"on_each_member's_sign": {"agree": 3, "disagree": 0}, "on_each_pair's_order": {"agree": 3, "disagree": 0}}, "PBEsol against r²SCAN": {"on_each_member's_sign": {"agree": 3, "disagree": 0}, "on_each_pair's_order": {"agree": 3, "disagree": 0}, "mean_difference": 2.41, "mean_absolute_difference_as_percent_of_the_mean_size": 14.4, "mean_absolute_difference_in_changes_between_members_as_percent_of_their_mean_size": 16.7}, "LAK against r²SCAN": {"on_each_member's_sign": {"agree": 3, "disagree": 0}, "on_each_pair's_order": {"agree": 3, "disagree": 0}, "mean_difference": -3.79, "mean_absolute_difference_as_percent_of_the_mean_size": 22.2, "mean_absolute_difference_in_changes_between_members_as_percent_of_their_mean_size": 21.4}, "HSE06 against r²SCAN": {"on_each_member's_sign": {"agree": 3, "disagree": 0}, "on_each_pair's_order": {"agree": 3, "disagree": 0}, "mean_difference": -6.35, "mean_absolute_difference_as_percent_of_the_mean_size": 36.3, "mean_absolute_difference_in_changes_between_members_as_percent_of_their_mean_size": 27.1}, "r²SCAN with spin–orbit coupling against r²SCAN": {"on_each_member's_sign": {"agree": 3, "disagree": 0}, "on_each_pair's_order": {"agree": 3, "disagree": 0}, "mean_difference": 5.29, "mean_absolute_difference_as_percent_of_the_mean_size": 30.7, "mean_absolute_difference_in_changes_between_members_as_percent_of_their_mean_size": 35.5}}}, {"quantity": "the transverse magnetoresistance at 295 K, in 10 T and for a path of 10 nm, in %", "methods_and_checks": ["Plane-wave PAW DFT, on perfect crystals at zero pressure, some of which may really be disordered, or stable only at another pressure or temperature. The main method is r²SCAN. Every method takes the main one's 0 K lattice. The transport is semiclassical, and the scattering isn't calculated: all states are assumed to have equal paths. It's a mean over three axes at right angles, and has no lab check."], "members": [{"member": "ZrCoP (Pnma)", "note": "In HSE06 its Fermi surface is small, so a slight shift of its bands or slight doping could change these values greatly. In HSE06 the program warned of a possible lower state, with a gap or unpaired spins, though true metals can get that warning too. None was searched for.", "r²SCAN": 3.2, "PBEsol": 2.9, "LAK": 3.3, "HSE06": 4.0, "r²SCAN with spin–orbit coupling": 4.1}, {"member": "HfCoP (Pnma)", "note": "In r²SCAN, LAK, HSE06 and r²SCAN with spin–orbit coupling its Fermi surface is small, so a slight shift of its bands or slight doping could change these values greatly.", "r²SCAN": 4.4, "PBEsol": 3.9, "LAK": 4.7, "HSE06": 5.7, "r²SCAN with spin–orbit coupling": 4.9}, {"member": "WCoP (Pnma)", "note": "In HSE06 the program warned of a possible lower state, with a gap or unpaired spins, though true metals can get that warning too. None was searched for.", "r²SCAN": 2.1, "PBEsol": 2.3, "LAK": 1.9, "HSE06": 1.7, "r²SCAN with spin–orbit coupling": 1.7}], "agreement": {"margin": 0.01, "all methods": {"on_each_member's_sign": {"agree": 3, "disagree": 0}, "on_each_pair's_order": {"agree": 3, "disagree": 0}}, "PBEsol against r²SCAN": {"on_each_member's_sign": {"agree": 3, "disagree": 0}, "on_each_pair's_order": {"agree": 3, "disagree": 0}, "mean_difference": -0.2, "mean_absolute_difference_as_percent_of_the_mean_size": 10.3, "mean_absolute_difference_in_changes_between_members_as_percent_of_their_mean_size": 30.4}, "LAK against r²SCAN": {"on_each_member's_sign": {"agree": 3, "disagree": 0}, "on_each_pair's_order": {"agree": 3, "disagree": 0}, "mean_difference": 0.0667, "mean_absolute_difference_as_percent_of_the_mean_size": 6.2, "mean_absolute_difference_in_changes_between_members_as_percent_of_their_mean_size": 21.7}, "HSE06 against r²SCAN": {"on_each_member's_sign": {"agree": 3, "disagree": 0}, "on_each_pair's_order": {"agree": 3, "disagree": 0}, "mean_difference": 0.567, "mean_absolute_difference_as_percent_of_the_mean_size": 25.8, "mean_absolute_difference_in_changes_between_members_as_percent_of_their_mean_size": 73.9}, "r²SCAN with spin–orbit coupling against r²SCAN": {"on_each_member's_sign": {"agree": 3, "disagree": 0}, "on_each_pair's_order": {"agree": 3, "disagree": 0}, "mean_difference": 0.333, "mean_absolute_difference_as_percent_of_the_mean_size": 18.6, "mean_absolute_difference_in_changes_between_members_as_percent_of_their_mean_size": 56.5}}}]}